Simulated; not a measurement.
{"formula": "Gd4Al4O11", "space_group": "Pm", "property": "Mössbauer parameters", "of": {"nucleus": "155Gd"}, "method": {"name": "r²SCAN", "program": "dft", "known_error": "In our tests its isomer shifts missed 17 measured ones by 0.02 mm/s on average, of a range of 0.7."}, "notes": ["The parameters are for atoms at rest. Velocities are for the γ ray of 86.5 keV. The coupling is eQVzz, for the ground level's tabulated quadrupole moment Q of +1270 mb (Stone, IAEA, INDC(NDS)-0833, 2021). A site's number counts its element's sites in the structure's order.", "The isomer shift is against a source in SmPd₃, from the density at the nucleus by a straight line that is fitted to the measured shifts of 17 sites. Thirteen of those sites are in closely related silicides, and none is in an oxide. In our tests on three metals, Vzz was 0.4 to 1.6 times the measured one.", "Spin–orbit coupling is left out, which can move the gradients at and beside Gd. In our tests it moved some heavy elements' by next to nothing, and Bi's in Bi₂Se₃ by over half.", "The gradients are those of the magnetic state, whose order, uneven filling of the orbitals or slight distortion can give a site a gradient or an asymmetry that the structure's symmetry forbids.", "Where the asymmetry is near 1, the signs and Vzz's axis say little.", "The remaining notes are on the crystal's structure and ground state.", "The gap in r²SCAN is typically 20 to 30% too narrow, by our tests.", "r²SCAN can choose the wrong magnetic order, or give one to a crystal that really has none."], "structure": {"cell": {"a": 5.243, "b": 7.415, "c": 5.298, "beta": 90.17}, "sites": [["Gd", "1a", 0, 0, 0], ["Gd", "1a", 0.4848, 0, 0.5013], ["Gd", "1b", 0.4994, 0.5, 0.5746], ["Gd", "1b", 0.9855, 0.5, 0.0781], ["Al", "2c", 0.4931, 0.2511, 0.0383], ["Al", "2c", 0.9919, 0.2515, 0.5392], ["O", "1a", 0.5633, 0, 0.0547], ["O", "1a", 0.9211, 0, 0.5516], ["O", "1b", 0.422, 0.5, 0.0233], ["O", "2c", 0.2094, 0.2144, 0.2553], ["O", "2c", 0.2766, 0.2126, 0.7536], ["O", "2c", 0.7098, 0.2891, 0.3228], ["O", "2c", 0.7767, 0.2862, 0.823]], "relaxed_in": "r²SCAN", "starting_structure": "a calculated one from the Open Quantum Materials Database"}, "values": {"sites": {"Gd1": {"isomer_shift_mm_per_s": 0.58, "quadrupole_coupling_mm_per_s": -5.28, "Vzz_1e21_V_per_m2": -12.0, "asymmetry": 0.55, "Vzz_axis": "at 45° to its shortest bond (to O)"}, "Gd2": {"isomer_shift_mm_per_s": 0.57, "quadrupole_coupling_mm_per_s": -6.01, "Vzz_1e21_V_per_m2": -13.6, "asymmetry": 0.45, "Vzz_axis": "at 45° to its shortest bond (to O)"}, "Gd3": {"isomer_shift_mm_per_s": 0.58, "quadrupole_coupling_mm_per_s": 6.53, "Vzz_1e21_V_per_m2": 14.8, "asymmetry": 0.75, "Vzz_axis": "at 90° to its shortest bond (to O)"}, "Gd4": {"isomer_shift_mm_per_s": 0.58, "quadrupole_coupling_mm_per_s": 4.28, "Vzz_1e21_V_per_m2": 9.71, "asymmetry": 0.99}}, "mean_isomer_shift_mm_per_s": 0.58}, "ground_state": {"method": "r²SCAN", "program": "dft", "energy_above_hull_meV_per_atom": 75, "magnetic_order": "ferrimagnetic"}, "notes_on_the_results": {"notes": ["At Gd4 the asymmetry is so near 1 that the quadrupole coupling and Vzz have no sign.", "No hyperfine field is given, since in our tests at Eu and Gd its contact part was 3 to 8 times the whole measured field.", "The remaining notes are on the crystal's structure and ground state.", "Its opposed Gd moments are equal, as in an antiferromagnet, and it counts as ferrimagnetic only because no symmetry relates their sites."]}, "run_times": {"this_property": ["r²SCAN single point with electric field gradients (19 atoms, 192 k-points, spin-polarised): 40 s on 16 vCPUs (AMD EPYC)."]}}